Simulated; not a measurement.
{"formula": "Sr5P8", "space_group": "C2/m", "property": "barrier to an ion's migration", "of": {"ion": "Sr", "charge": 2, "mechanism": "vacancy", "path": "the easiest that leads in all three directions"}, "method": {"name": "r²SCAN+rVV10 in a supercell, on paths from nudged elastic bands in the learned potential PET-MAD", "program": "The DFT code, with UPET 0.3.1 and ASE 3.30 for the paths", "known_error": "For doubly charged ions in crystals without moments we have compared only four barriers with measurements, which plain r²SCAN missed by 0.1 to 0.3 eV, three of them too low."}, "notes": ["The barrier is the least energy, above the lowest form of one isolated vacancy, at which the hops that were found join into one network in three directions. The energy to make the vacancy, its binding to other defects, and zero-point motion are left out.", "The supercell has 52 atoms and repeats every 8.8 Å, with the crystal's lattice held. The vacancy is made by removing Sr²⁺, against a uniform background charge, so no polaron goes with it.", "The potential's own figures come from structures that the learned potential PET-MAD relaxed and DFT didn't. The potential was trained on r²SCAN, and has no notion of charge.", "Within one search, any second potential only recalculates the energies, with no atom moved, and its figures aren't given here.", "An element's sites are numbered in the order in which the structure lists them.", "The search follows a limited number of forms and hops, and can miss a lower path.", "Fixed settings of the search for hops, unless a run says otherwise: BFGS relaxes the defect's forms to 0.015 eV/Å or for 150 steps, whichever comes first. Each hop is first relaxed halfway along, in up to 5 of the roomiest ways past the atoms in between. Only hops that may bear on a barrier, and a few more, get a band, by one of those ways. Another way gets one only if its middle lies below that band's top, so a lower way can be missed. A band starts with 5 to 9 images between its ends, and has springs of 1 eV/Å² and the improved tangent. FIRE moves it to 0.3 eV/Å or for 25 steps, and then, with its top image climbing and looser limits for the others, to 0.04 eV/Å or for 80 steps. A band that passes a resting place is split there. A top image that hasn't settled is then moved on its own, by BFGS. A hop is given up if its ends relax to other places, if over 0.12 eV/Å is left on its top image, or if an atom jumps over 2.2 Å between images. In a larger cell BFGS relaxes each form and saddle to 0.01 eV/Å or for 110 steps, with a saddle kept from moving along its unstable mode, or along its band if none is found. It counts as lost there if its fastest atom's distance to one of its 4 nearest neighbours changes by over 0.3 Å. Any band still running 120 minutes into the search is stopped, and so is any relaxation at 180 minutes.", "Fixed settings of the denser bands in PET-MAD: up to 12 hops that still have no saddle, and may decide the easiest path or the barrier that was asked for, get such bands from two starts, and keep the lower. Those have 7 to 35 images between their ends, whatever number the run has set, and springs of 5 eV/Å². FIRE moves them whole for up to 250 steps, and only then do their top images climb, by BFGS. They are given up 220 minutes into the search, and in this potential the search's other two limits on time are 180 minutes longer than usual.", "Fixed settings of DFT's correction of a hop: it takes up to 10 quasi-Newton steps, which start from the potential's force constants and move no atom over 0.2 Å. They end once the next is predicted to change the energy by under 0.02 eV, or 0.06 after the last that is allowed, and that change is added. A saddle whose first forces reach 0.15 eV/Å (rms) is also tested by a step off it, if any step is left.", "The remaining notes are on the crystal's structure and ground state.", "The gap in r²SCAN+rVV10 is typically 20 to 30% too narrow, by our tests."], "caution": "Some of these results are doubtful; see the notes after them.", "structure": {"cell": {"a": 7.219, "b": 12.406, "c": 7.826, "beta": 108.19}, "sites": [["Sr", "2a", 0, 0, 0], ["Sr", "4g", 0, 0.3234, 0], ["Sr", "4h", 0, 0.1651, 0.5], ["P", "4i", 0.2891, 0, 0.7391], ["P", "4i", 0.4481, 0, 0.3393], ["P", "8j", 0.2245, 0.3527, 0.7352]], "relaxed_in": "r²SCAN+rVV10", "starting_structure": "a calculated one, made by putting other elements into a structure from the Materials Project or the Crystallography Open Database and relaxing it with the learned potential PET-OMat"}, "values": {"barrier_in_all_three_directions_eV": 2.03, "hops_calculated_in_DFT": [{"between": "Sr2 and Sr2", "length_Å": 4.04, "direction": "in the ab plane", "saddle_above_the_lowest_form_eV": 1.58}, {"between": "Sr1 and Sr2", "length_Å": 4.01, "direction": "along b", "saddle_above_the_lowest_form_eV": 1.8}, {"between": "Sr1 and Sr3", "length_Å": 4.42, "direction": "in the bc plane", "saddle_above_the_lowest_form_eV": 2.03}, {"between": "Sr2 and Sr3", "length_Å": 4.38, "direction": "in the bc plane", "saddle_above_the_lowest_form_eV": 2.2}, {"between": "Sr2 and Sr3", "length_Å": 4.42, "direction": "along ⟨101⟩", "saddle_above_the_lowest_form_eV": 2.29}], "energy_above_the_lowest_form_eV": {"the form that turned up along a path": 0.0, "Sr1": 0.0, "Sr2": 0.01}, "neighbours_of_the_moving_ion": {"at_the_limiting_saddle": "3 P at 2.76 to 3.09 Å, 2 more P at 3.34 to 3.63 Å and 3 Sr at 3.67 to 3.89 Å", "nearest_other_atom_there": "P at 3.70 Å", "nearest_P_there_had_they_not_moved": "2.07 to 3.37 Å", "nearest_P_when_it_is_on_its_lattice_site": "6 at 3.10 Å"}, "by_the_learned_potential_alone": {"barrier_in_all_three_directions_without_size_correction_eV": null, "energies_along_the_limiting_hop_without_size_correction_eV": [0.1, 0.37, 1.0, 1.86, 2.22, 1.97, 1.54, 1.2, 1.06], "limiting_hop_bows_by_Å": 0.1}}, "ground_state": {"method": "r²SCAN+rVV10", "program": "dft", "energy_above_hull_meV_per_atom": 5, "magnetic_order": "none"}, "notes_on_the_results": {"notes": ["As the potential relaxes it in this supercell, without DFT, the vacancy can rest in several forms. The lowest turned up only along one of the paths, and is at Sr1. Another, which is 0.10 eV higher, is at Sr1 too, with the atoms round it relaxed differently. Another, which is 0.14 eV higher, is at Sr2. Another, which is 1.06 eV higher, is at Sr3. As DFT relaxed the form that turned up along a path, an atom moved 0.8 Å, so its energy may be another form's.", "The potential, which knows no charge, moves atoms of another element by over 0.7 Å, so DFT also started the charged vacancy without that move. From both starts DFT left those atoms in the same places, to within 0.6 Å, though these needn't be where the potential put them.", "The barrier isn't corrected for the strain between the defect and its periodic copies, which is often worth 0.1 eV. The potential's correction, from a cell of 312 atoms (20.0 Å), wasn't applied, since its energies shift there against each other by up to 0.47 eV, which is more than strain would explain, so the cell's size may matter more than usual. With the larger cell's energies, the potential's own barrier would go from 2.22 to 2.16 eV. No elastic band was run there, and its forms and saddles were only relaxed again, so one of them may have turned into another. By a sum over point charges, the charge's interaction with its copies makes the barrier too high by about 0.6 eV divided by the static permittivity, which wasn't calculated.", "On the potential's vacancy and saddle, r²SCAN+rVV10 found forces of 0.23 eV/Å (rms). Relaxing them in r²SCAN+rVV10 moved atoms by up to 0.83 Å. That took 7 steps for the vacancy and 1 step for the saddle.", "Of 12 candidate hops, the potential has a finished band for each. With no correction for the cell's size, it has the limiting hop's top at 2.22 eV. The lowest hops that this calculation left to the potential are one from Sr1 to Sr2, of 4.22 Å in the ab plane, with its top at 1.49 eV; one from Sr2 to Sr2, of 4.38 Å along b, at 2.05 eV; one from Sr3 to Sr3, of 4.18 Å in the ab plane, at 2.23 eV.", "The easiest path, which crosses the crystal along a, takes 1.54 eV, by a calculation that rests partly on structures which only the potential relaxed.", "The potential's own barrier has no value, since the vacancy's forms shift against each other by 0.34 eV between supercells of 52 and 312 atoms. Taken as they stand, its energies give 2.22 eV in this supercell."]}, "run_times": {"this_property": ["The learned potential PET-MAD, relaxations and nudged elastic bands for a vacancy's hops, then single points of the smaller cell in PET-OMat (51 atoms, at least 12 paths, minima and saddles relaxed again with 311 atoms): 15 min on 16 vCPUs (AMD EPYC).", "The learned potential PET-MAD, finite-difference Hessian to precondition DFT's steps, 9 runs (51 atoms): 31 to 40 s each on 4 vCPUs (AMD EPYC), summing to 5.3 min.", "r²SCAN+rVV10 single point, 26 runs (51 atoms, 1 k-point, charged cell): 13 to 34 s each on 4 vCPUs, summing to 10 min.", "Together these used 5.1 vCPU-hours."]}}